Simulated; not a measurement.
{"material": "amorphous SiO₂/largely crystalline HfO₂ with an oxide layer of 50% Lu and 50% Nd", "family": "dipole layers between amorphous silica and largely crystalline hafnia", "design": {"dopant": "Lu", "codopant": "Nd", "share": 50}, "added_cations_1e14_per_cm2": {"Lu": 3.63, "Nd": 3.63}, "method": "Learned potentials made this structure. NEP89 quenched the two films, and PET-MAD relaxed them, and then, with every mass set to 25 u, melted the middle of the stack at 5000 K, held it at 3200 K for 4.5 ps, cooled it to 1400 K in 9 ps and then to 100 K, and relaxed it. r²SCAN in our DFT code at 500 eV (PAW, Γ point, dipole correction) then relaxed it for up to 12 steps, towards 0.12 eV/Å. Atoms tagged 0 stayed where the potentials put them, and those tagged 2 moved as one body. The undoped stacks' and crystalline oxides' values were calculated beforehand in our DFT code, with the same PAW files. A threshold shift is the vacuum step of a blank, which is the same stack with a layer of HfO₂, less this stack's. The learned potential is poor for open 4f shells, so it melted La in place of Nd, and only the DFT relaxation tells the two apart. There Nd is trivalent, with its 4f electrons held in the core, so their levels are left out of the gap.", "check_against_measurements": "This method missed its check: for six elements, differences between mean shifts were 0.32 V off, where 0.25 was allowed and predicting no change gives 0.44. That supports a large change's direction, and not its size. The other quantities are unchecked. No measured shift was compared for Lu. No measured shift was compared for Nd.", "limits": "There is no silicon channel, gate metal or fixed charge, and the layer was put at the interface by hand. The potentials have no explicit long-range electrostatics. PET-MAD's energies favour large dipoles more than r²SCAN's do, so it probably exaggerates differences between layers. The slab's free faces can set its gap. The melt's height is fixed by an assumed volume for each oxide, which the added thickness mostly repeats.", "note": "This is one small glass. Its step scatters from glass to glass by 0.6 to 1.2 V, depending on the layer, so only the mean of many is a prediction. A state's shares are as our DFT code divides it among the atoms, and another division would give other shares.", "caution": "Some of these results are doubtful; see the notes after them.", "zero_of_the_shifts": "The blank only adds HfO₂ to HfO₂, which should shift nothing, yet its vacuum step lies 0.26 ± 0.05 V from that of the stack with no layer, for an unknown cause. So the zero of these shifts is unsure by about that much, and those from the blank were mostly more negative than the measured ones.", "threshold_shift_of_all_cells_V": {"mean": -0.295, "standard_error": 0.064, "cells": 128, "mean_from_the_stack_with_no_layer": -0.03}, "r2SCAN": {"vacuum_step_hafnia_less_silica_eV": -1.712, "slab_gap_eV": 4.064, "highest_filled_state_shares": {"Si": 0.03, "O": 0.94, "Hf": 0.0, "Lu": 0.03, "Nd": 0.0}, "lowest_empty_state_shares": {"Si": 0.04, "O": 0.54, "Hf": 0.06, "Lu": 0.34, "Nd": 0.02}, "threshold_shift_V": 0.185, "largest_force_left_eV_per_angstrom": 0.106, "dopants": {"Lu": {"effective_coordination_number": 4.18, "oxygen_bond_angstrom": 2.182, "share_of_its_oxygens_on_Si": 0.75, "share_of_its_oxygens_on_Hf": 0.25}, "Nd": {"effective_coordination_number": 5.65, "oxygen_bond_angstrom": 2.418, "share_of_its_oxygens_on_Si": 0.65, "share_of_its_oxygens_on_Hf": 0.5}}, "Si_O_Si_bridges": 37, "oxygens_on_one_Si": 22, "O_O_bonds": 0}, "structure_from_the_learned_potentials": {"cell_angstrom": [10.5, 10.5, 30.0], "elements": "Si Si O O Si O Si O Si Si O O O O O O Si O O Si O O Si O O O O O Si O O O O Si O O Si Si O O Si O Si Si O O Si Si O O O O O O Si O O O O O O O Si O O Si O Si Si O O Si O O O Hf Hf O Hf Hf O Hf Hf O O O O O O Hf O O O O O O O O O Hf Hf O O O Hf Hf O O O Hf O O O O Hf O Hf O O Hf Hf O Hf Hf Hf Hf O O O O O Hf O Hf O O O O O Hf O O O Hf Lu Lu O O Lu Nd O Nd O Lu O O Nd O O O O O Nd O", "tags": "10101111000111100010000110110000000110011110001110101001110001100001000111221222111212212211122122212112111212222121112212112121112222112121112211111111111111111111", "positions_angstrom": [[2.25, 2.561, 15.946], [3.743, 7.962, 6.489], [2.699, 7.688, 15.013], [6.683, 7.696, 8.384], [1.496, 7.78, 16.086], [1.239, 7.741, 9.87], [7.454, 0.308, 14.382], [2.724, 5.624, 9.542], [7.82, 4.75, 7.542], [2.595, 2.684, 7.819], [5.491, 1.182, 6.656], [7.358, 6.195, 13.05], [5.905, 8.252, 12.808], [3.087, 0.471, 18.741], [6.482, 10.38, 15.585], [7.615, 5.301, 9.061], [2.109, 6.927, 8.799], [10.08, 1.79, 8.655], [6.329, 6.826, 10.803], [6.416, 6.373, 9.269], [4.412, 10.348, 8.618], [3.906, 3.559, 8.138], [4.159, 0.345, 7.081], [0.733, 10.145, 13.944], [6.089, 3.102, 12.456], [9.396, 4.462, 7.379], [4.377, 1.521, 10.934], [5.593, 9.83, 10.787], [6.806, 7.455, 6.772], [1.114, 6.364, 7.667], [6.284, 1.548, 9.152], [2.072, 2.208, 9.255], [2.573, 7.153, 5.637], [4.028, 4.717, 9.259], [5.128, 5.672, 8.606], [2.397, 1.289, 14.974], [10.46, 8.747, 9.7], [6.64, 1.864, 7.586], [7.368, 5.939, 6.517], [1.176, 2.316, 17.148], [4.553, 7.199, 17.605], [9.493, 8.626, 10.984], [10.127, 9.635, 14.952], [9.496, 8.738, 6.844], [3.752, 9.564, 6.189], [1.523, 3.654, 7.145], [5.398, 9.785, 12.394], [0.746, 1.319, 9.741], [4.54, 4.108, 10.633], [0.493, 5.216, 5.449], [4.566, 5.945, 12.702], [6.892, 3.44, 7.309], [1.854, 3.885, 15.16], [9.544, 8.254, 8.406], [1.056, 6.641, 6.075], [1.328, 6.344, 16.856], [0.702, 10.185, 9.495], [0.738, 1.517, 11.326], [3.296, 7.754, 8.054], [2.926, 1.389, 6.928], [8.011, 1.134, 7.189], [9.545, 10.437, 16.225], [4.637, 2.963, 11.784], [10.473, 7.84, 5.892], [5.292, 7.533, 6.157], [9.605, 1.288, 7.161], [10.063, 10.273, 6.779], [5.164, 0.599, 9.847], [0.107, 3.94, 6.441], [7.954, 8.522, 6.302], [10.096, 2.412, 6.053], [5.927, 6.619, 12.368], [3.319, 2.207, 20.594], [0.492, 9.312, 20.908], [1.919, 4.057, 22.734], [8.639, 0.556, 24.116], [7.023, 2.297, 19.241], [4.637, 7.562, 22.54], [3.392, 0.558, 24.125], [6.053, 2.308, 23.015], [5.687, 7.232, 18.823], [1.77, 9.35, 19.071], [1.904, 2.122, 19.092], [9.89, 4.06, 22.53], [0.574, 2.489, 20.649], [9.888, 0.559, 22.533], [4.688, 2.312, 24.492], [5.697, 9.244, 20.908], [4.638, 0.562, 22.538], [0.806, 5.808, 23.015], [0.551, 0.47, 19.001], [5.849, 0.593, 18.893], [8.542, 5.931, 20.664], [9.887, 7.56, 22.53], [1.918, 7.56, 22.735], [3.231, 7.442, 18.576], [9.936, 2.311, 24.49], [7.496, 9.309, 24.539], [7.496, 5.804, 24.544], [7.103, 5.742, 19.315], [6.053, 9.308, 23.017], [2.75, 4.036, 18.935], [5.798, 5.819, 20.933], [2.245, 2.309, 24.551], [9.702, 7.652, 20.454], [9.565, 0.519, 20.341], [0.593, 5.745, 20.851], [2.246, 9.309, 24.55], [3.199, 9.204, 20.518], [3.39, 7.559, 24.127], [7.168, 0.558, 22.724], [4.638, 4.066, 22.54], [1.918, 0.559, 22.737], [6.813, 2.603, 17.146], [0.805, 2.308, 23.019], [5.772, 2.341, 20.876], [5.259, 3.751, 16.881], [8.53, 2.298, 20.696], [9.937, 9.305, 24.49], [8.642, 7.555, 24.116], [9.672, 4.089, 20.392], [7.495, 2.306, 24.538], [4.498, 0.441, 20.369], [4.462, 7.586, 20.519], [0.804, 9.308, 23.018], [1.75, 5.829, 19.098], [7.168, 4.059, 22.725], [5.028, 8.469, 16.774], [5.571, 4.29, 15.03], [1.862, 9.108, 16.974], [7.165, 7.556, 22.732], [3.39, 4.058, 24.126], [9.937, 5.806, 24.487], [8.641, 4.056, 24.114], [0.103, 4.659, 18.583], [8.83, 4.423, 15.629], [4.688, 5.809, 24.502], [0.555, 7.612, 18.983], [2.245, 5.809, 24.546], [4.242, 4.045, 20.478], [8.557, 9.228, 20.0], [8.235, 6.897, 18.058], [4.69, 9.311, 24.496], [6.051, 5.806, 23.023], [2.164, 1.11, 12.821], [9.688, 5.802, 16.934], [4.474, 5.769, 16.88], [10.461, 8.039, 15.455], [7.292, 3.922, 13.961], [3.799, 9.976, 15.548], [3.383, 2.946, 12.807], [7.262, 9.5, 17.826], [3.25, 5.871, 20.593], [8.177, 8.273, 12.443], [4.008, 10.184, 13.089], [8.457, 0.971, 18.571], [3.395, 5.374, 14.499], [8.061, 1.801, 14.472], [3.729, 2.57, 16.695], [8.178, 4.064, 18.899], [5.611, 4.162, 18.924], [6.732, 0.076, 12.919], [9.237, 2.247, 16.573], [8.628, 9.529, 14.113]]}, "structure_after_r2SCAN": {"cell_angstrom": [10.5, 10.5, 30.0], "elements": "Si Si O O Si O Si O Si Si O O O O O O Si O O Si O O Si O O O O O Si O O O O Si O O Si Si O O Si O Si Si O O Si Si O O O O O O Si O O O O O O O Si O O Si O Si Si O O Si O O O Hf Hf O Hf Hf O Hf Hf O O O O O O Hf O O O O O O O O O Hf Hf O O O Hf Hf O O O Hf O O O O Hf O Hf O O Hf Hf O Hf Hf Hf Hf O O O O O Hf O Hf O O O O O Hf O O O Hf Lu Lu O O Lu Nd O Nd O Lu O O Nd O O O O O Nd O", "tags": "10101111000111100010000110110000000110011110001110101001110001100001000111221222111212212211122122212112111212222121112212112121112222112121112211111111111111111111", "positions_angstrom": [[2.273, 2.637, 15.899], [3.743, 7.962, 6.489], [2.748, 7.684, 14.962], [6.683, 7.696, 8.384], [1.524, 7.803, 16.019], [1.248, 7.751, 9.869], [7.475, 0.322, 14.334], [2.722, 5.623, 9.546], [7.82, 4.75, 7.542], [2.595, 2.684, 7.819], [5.491, 1.182, 6.656], [7.325, 6.188, 13.053], [5.895, 8.262, 12.812], [3.122, 0.557, 18.66], [6.516, 10.396, 15.542], [7.615, 5.301, 9.061], [2.109, 6.927, 8.799], [10.08, 1.79, 8.655], [6.347, 6.843, 10.803], [6.416, 6.373, 9.269], [4.412, 10.348, 8.618], [3.906, 3.559, 8.138], [4.159, 0.345, 7.081], [0.742, 10.302, 14.033], [6.134, 3.096, 12.425], [9.396, 4.462, 7.379], [4.389, 1.521, 10.935], [5.603, 9.822, 10.769], [6.806, 7.455, 6.772], [1.114, 6.364, 7.667], [6.284, 1.548, 9.152], [2.072, 2.208, 9.255], [2.573, 7.153, 5.637], [4.028, 4.717, 9.259], [5.128, 5.672, 8.606], [2.593, 1.336, 14.998], [10.471, 8.754, 9.687], [6.64, 1.864, 7.586], [7.368, 5.939, 6.517], [1.129, 2.371, 17.044], [4.608, 7.292, 17.56], [9.522, 8.63, 10.986], [10.113, 9.67, 14.946], [9.496, 8.738, 6.844], [3.752, 9.564, 6.189], [1.523, 3.654, 7.145], [5.406, 9.79, 12.373], [0.747, 1.326, 9.741], [4.576, 4.111, 10.618], [0.493, 5.216, 5.449], [4.531, 5.982, 12.674], [6.892, 3.44, 7.309], [1.858, 3.916, 15.047], [9.544, 8.254, 8.406], [1.056, 6.641, 6.075], [1.343, 6.391, 16.809], [0.703, 10.193, 9.492], [0.735, 1.54, 11.323], [3.296, 7.754, 8.054], [2.926, 1.389, 6.928], [8.011, 1.134, 7.189], [9.443, 10.374, 16.241], [4.676, 2.972, 11.769], [10.473, 7.84, 5.892], [5.292, 7.533, 6.157], [9.605, 1.288, 7.161], [10.063, 10.273, 6.779], [5.167, 0.599, 9.843], [0.107, 3.94, 6.441], [7.954, 8.522, 6.302], [10.096, 2.412, 6.053], [5.901, 6.634, 12.357], [3.346, 2.283, 20.514], [0.513, 9.405, 20.849], [1.935, 4.146, 22.676], [8.655, 0.645, 24.058], [7.053, 2.364, 19.185], [4.654, 7.651, 22.483], [3.408, 0.647, 24.068], [6.069, 2.397, 22.957], [5.728, 7.316, 18.779], [1.807, 9.439, 18.986], [1.939, 2.214, 18.999], [9.906, 4.149, 22.472], [0.603, 2.569, 20.58], [9.905, 0.648, 22.476], [4.704, 2.401, 24.434], [5.718, 9.323, 20.862], [4.654, 0.651, 22.48], [0.822, 5.897, 22.958], [0.595, 0.556, 18.935], [5.91, 0.641, 18.858], [8.573, 6.033, 20.605], [9.903, 7.648, 22.473], [1.934, 7.649, 22.678], [3.27, 7.505, 18.509], [9.952, 2.4, 24.432], [7.512, 9.398, 24.482], [7.512, 5.893, 24.487], [7.144, 5.828, 19.26], [6.069, 9.397, 22.96], [2.765, 4.138, 18.92], [5.829, 5.9, 20.877], [2.262, 2.398, 24.493], [9.738, 7.751, 20.39], [9.606, 0.605, 20.267], [0.615, 5.841, 20.805], [2.263, 9.398, 24.492], [3.22, 9.283, 20.441], [3.407, 7.648, 24.069], [7.184, 0.647, 22.666], [4.654, 4.155, 22.482], [1.934, 0.648, 22.679], [6.844, 2.659, 17.094], [0.822, 2.397, 22.961], [5.795, 2.438, 20.815], [5.307, 3.836, 16.834], [8.552, 2.373, 20.646], [9.954, 9.394, 24.432], [8.658, 7.644, 24.059], [9.7, 4.17, 20.336], [7.511, 2.395, 24.481], [4.52, 0.518, 20.296], [4.493, 7.673, 20.462], [0.821, 9.397, 22.961], [1.783, 5.917, 19.064], [7.184, 4.147, 22.667], [5.073, 8.596, 16.777], [5.589, 4.326, 14.968], [1.903, 9.144, 16.885], [7.181, 7.645, 22.674], [3.407, 4.147, 24.068], [9.953, 5.895, 24.429], [8.657, 4.145, 24.057], [0.14, 4.724, 18.554], [8.848, 4.402, 15.608], [4.704, 5.898, 24.444], [0.599, 7.704, 18.932], [2.261, 5.898, 24.488], [4.265, 4.135, 20.421], [8.599, 9.318, 19.892], [8.246, 6.977, 17.976], [4.706, 9.4, 24.438], [6.067, 5.895, 22.965], [2.192, 1.18, 12.831], [9.697, 5.801, 16.898], [4.551, 5.882, 16.787], [10.508, 8.073, 15.353], [7.342, 3.956, 13.914], [3.782, 9.897, 15.429], [3.428, 2.977, 12.79], [7.305, 9.578, 17.741], [3.275, 5.97, 20.559], [8.164, 8.261, 12.397], [4.01, 10.17, 13.069], [8.507, 1.072, 18.498], [3.455, 5.387, 14.507], [8.117, 1.802, 14.433], [3.679, 2.796, 16.762], [8.204, 4.144, 18.852], [5.635, 4.252, 18.866], [6.727, 0.1, 12.888], [9.213, 2.23, 16.521], [8.659, 9.567, 14.037]]}, "notes_on_the_results": {"known_limit": "Where our DFT code holds a lanthanide's 4f shell in the core, it uses pslibrary's PAW files with an added f projector. That projector was set by agreement with VASP, so a repeat in VASP isn't wholly independent. "}, "run_times": ["melt and quench of 2 cells with the learned potential PET-MAD, 64 runs (164 atoms): 2,451 to 6,297 s each on 4 vCPUs (AMD EPYC, Intel Xeon).", "r²SCAN relaxation in our DFT code, 128 runs (164 atoms): 128 to 1,250 s each on 16 vCPUs (AMD EPYC, Intel Xeon).", "HSE06 single point in our DFT code, 4 runs (164 atoms): 422 to 1,020 s each on 16 vCPUs (AMD EPYC, Intel Xeon)."]}